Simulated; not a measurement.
{"formula": "Li2SrSnS4", "space_group": "I-42m", "property": "second-order optical susceptibility", "method": {"name": "r²SCAN perturbation theory to third order, for the electrons at low frequency with the ions held", "program": "The DFT code, with our own scripts for the figures over directions", "known_error": "In our tests on 17 crystals with gaps over 1.5 eV in r²SCAN, a main entry was typically 15% from the one measured with infrared light and at worst 3 times it, in NaNO₂, and small entries were far rougher."}, "notes": ["The response has local fields but no excitons, and keeps r²SCAN's own gap, which is about 3.0 eV on its k-mesh, though a mesh can miss the band edges.", "d is half of χ⁽²⁾, in Voigt's notation with x, y and z along a, b and c. Symmetry, and Kleinman's at low frequency, gives the entries that aren't listed, and all change sign in the inverted crystal.", "A powder's d is Kurtz and Perry's root mean square over orientations, which ignores phase matching. The largest d is a size, without its sign.", "The values leave out spin–orbit coupling.", "The remaining notes are on the crystal's structure and ground state.", "The gap in r²SCAN is typically 20 to 30% too narrow, by our tests."], "values": {"powder_d_pm_per_V": 6.75, "largest_d_with_pump_and_harmonic_polarised_alike_pm_per_V": 9.22, "light_polarised_for_that_d": "at θ = 55° from z and φ = 45° from x", "d_pm_per_V": {"d14": -7.99}, "refractive_indices_for_light_polarised": {"across c": 2.166, "along c": 2.139}, "miller_ratio_pm_per_V": 0.139}, "structure": {"cell": {"a": 6.693, "c": 8.011}, "sites": [["Li", "4d", 0, 0.5, 0.25], ["Sr", "2a", 0, 0, 0], ["Sn", "2b", 0, 0, 0.5], ["S", "8i", 0.2074, 0.2074, 0.3289]], "relaxed_in": "r²SCAN", "starting_structure": "a measured one from the Crystallography Open Database"}, "ground_state": {"method": "r²SCAN", "program": "dft", "energy_above_hull_meV_per_atom": 0, "magnetic_order": "none"}, "notes_on_the_results": {"notes": ["Miller's ratio is the powder's d over the cube of the mean linear susceptibility. The run bounds its own numerical error at 0.01 pm/V in an entry of d."]}, "run_times": {"this_property": ["r²SCAN DFPT Raman tensors and χ⁽²⁾ with their ground state (8 atoms, 4×4×4 k-mesh, further k-points of its own for the field's response): 22 s on 16 vCPUs (AMD EPYC)."]}}